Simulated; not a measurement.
{"formula": "AgHgCl4", "space_group": "P2_1/c", "property": "lattice thermal conductivity", "of": {"temperature_K": 300}, "method": {"name": "the phonons' Boltzmann equation with three-phonon, four-phonon and isotope scattering but none by spins, and wave-like tunnelling between branches, on forces from r²SCAN+rVV10", "program": "The DFT code, phono3py 4.13 and FourPhonon 1.3, with our own scripts for the force constants", "known_error": "In our test of r²SCAN+rVV10 near 300 K on 14 crystals of layers or chains, and none of molecules, it was typically a factor of 1.4 from the measured value, and mostly too high. None of those was a metal or a magnet, or held hydrogen."}, "notes": ["The crystal is taken as perfectly ordered, and any mixing of its elements on one kind of site, as in a solid solution, would usually lower the conductivity, and greatly if their masses differ widely.", "The conductivity is a mean over directions, for the perfect lattice as it is at 0 K, whether or not that survives to this temperature.", "The forces are those of the antiferromagnetic state that was calculated, at 0 K. Heat that the spins carry is left out, and so is their scattering of phonons. That scattering would lower the lattice's part, above all where the spins are disordered. In our test at 300 K, MnF₂, MnO and MnTe, and NiO and Fe₂O₃ with a U, came out at 0.7 to 1.4 times their measured conductivities, but Cr₂O₃ at 3.4 times.", "The strongest bonds set the cubic forces' share, which says little of a loosely held atom.", "The carriers' medians are weighted by the heat that each mode carries, and that of the free path needn't be the product of the other two. These medians follow whichever modes still carry the heat, so more scattering can raise them.", "Branches are counted from the lowest at each wavevector.", "The phonons' mesh has 765 wavevectors, and a listed mode's share of the heat is that of all its equivalent wavevectors together. The modes nearest Γ also stand for the longer waves that the mesh misses, so their shares, and those of the lowest frequencies, depend on the mesh. The four-phonon rates are sampled at random, so the lifetime and share of a mode that is scattered mostly that way can be far off.", "Tunnelling between branches is in the conductivity, and is left out of the shares of the heat and of the medians.", "An element's sites are numbered in the order in which the structure lists them.", "The heat capacity and the diffusivity too are the vibrations' alone.", "Wavevectors q are in the reciprocal axes of the conventional cell.", "The values leave out spin–orbit coupling.", "The remaining notes are on the crystal's structure and ground state.", "Without a U, the gap in r²SCAN+rVV10 of a compound with moments on an open d shell can be several times too narrow.", "r²SCAN+rVV10 can choose the wrong magnetic order, or give one to a crystal that really has none."], "caution": "Some of these results are doubtful; see the notes after them.", "structure": {"cell": {"a": 7.209, "b": 3.711, "c": 12.933, "beta": 118.3}, "sites": [["Ag", "2a", 0, 0, 0], ["Hg", "2d", 0.5, 0, 0.5], ["Cl", "4e", 0.015, 0.0018, 0.3751], ["Cl", "4e", 0.4693, 0.5993, 0.6329]], "relaxed_in": "r²SCAN+rVV10", "starting_structure": "a calculated one from the Alexandria database"}, "values": {"conductivity_W_per_m_K": 1.0, "conductivity_by_axis_W_per_m_K": {"a": null, "b": 2.3, "c": null}, "principal_conductivities_W_per_m_K": [null, null, 2.3], "isotopically_pure_conductivity_W_per_m_K": 1.1, "conductivity_in_100_nm_grains_W_per_m_K": 0.96, "frequency_below_which_heat_is_carried_in_100_nm_grains_cm-1": {"50%": 43, "90%": 106}, "percent_of_heat_by_the_lowest_three_branches_in_100_nm_grains": 26, "lattice_thermal_diffusivity_mm2_per_s": 0.68, "isochoric_heat_capacity_MJ_per_m3_K": 1.55, "heat_carriers": {"median_free_path_nm": 6.5, "median_speed_km_per_s": 1.4, "median_lifetime_ps": 4.3, "percent_of_heat_capacity_that_carries_half_the_heat": 4.7}, "frequency_below_which_heat_is_carried_cm-1": {"50%": 41, "90%": 105}, "percent_of_heat_by_frequency_cm-1": {"0 to 20": 18, "20 to 40": 31, "40 to 60": 24, "60 to 80": 11, "80 to 100": 6, "100 to 120": 3, "120 to 140": 2, "140 to 160": 3, "over 160": 3}, "percent_of_heat_by_branch": {"1": 10, "2": 11, "3": 8, "4": 7, "5": 6, "6": 6, "7 to 36": 52}, "modes_that_carry_the_most_heat": [{"branch": 4, "at": "q = (0, 1/17, 1/5)", "equivalent_wavevectors": 4, "frequency_cm-1": 21, "speed_km_per_s": 2.9, "lifetime_ps": 17, "percent_of_heat": 1.8}, {"branch": 4, "at": "q = (1/9, 1/17, −1/5)", "equivalent_wavevectors": 4, "frequency_cm-1": 22, "speed_km_per_s": 2.6, "lifetime_ps": 11, "percent_of_heat": 0.9}, {"branch": 3, "at": "q = (0, 1/17, 0)", "equivalent_wavevectors": 2, "frequency_cm-1": 19, "speed_km_per_s": 2.8, "lifetime_ps": 15, "percent_of_heat": 0.8}, {"branch": 3, "at": "q = (0, 0, 1/5)", "equivalent_wavevectors": 2, "frequency_cm-1": 12, "speed_km_per_s": 1.9, "lifetime_ps": 28, "percent_of_heat": 0.8}, {"branch": 1, "at": "q = (1/9, 0, 0)", "equivalent_wavevectors": 2, "frequency_cm-1": 5, "speed_km_per_s": 0.97, "lifetime_ps": 100, "percent_of_heat": 0.7}, {"branch": 2, "at": "q = (1/9, 0, 0)", "equivalent_wavevectors": 2, "frequency_cm-1": 5, "speed_km_per_s": 0.92, "lifetime_ps": 96, "percent_of_heat": 0.6}, {"branch": 3, "at": "q = (1/9, 0, −1/5)", "equivalent_wavevectors": 2, "frequency_cm-1": 13, "speed_km_per_s": 2.1, "lifetime_ps": 17, "percent_of_heat": 0.6}, {"branch": 2, "at": "q = (0, 1/17, 1/5)", "equivalent_wavevectors": 4, "frequency_cm-1": 10, "speed_km_per_s": 1.3, "lifetime_ps": 24, "percent_of_heat": 0.5}], "heat_capacity_weighted_anharmonic_linewidth_percent_of_frequency": 6.2, "cubic_forces_at_classical_thermal_displacements_percent_of_harmonic": 24, "four_phonon_percent_of_heat_carrying_phonons_scattering": 22, "tunnelling_percent_of_conductivity": 13}, "ground_state": {"method": "r²SCAN+rVV10", "program": "dft", "energy_above_hull_meV_per_atom": 25, "magnetic_order": "antiferromagnetic"}, "notes_on_the_results": {"notes": ["The force constants were fitted to the forces in 118 randomly displaced supercells, without the long-range forces of Born charges, which couldn't be calculated.", "The direction of the lowest principal value lies 14° from the normal to a and b.", "The lowest value by direction isn't settled, since much of it is tunnelling between modes, which this method overestimates across weakly bound layers or chains. So only the highest counts as a value.", "The conductivity would be 30% higher without four-phonon scattering, and 5% lower in the relaxation-time approximation.", "Our own correction for the longest sound waves, which phono3py's mesh samples poorly, gives 4% of the conductivity.", "The grains' walls are taken to scatter every phonon. The conductivity in grains includes 0.13 W/(m K) of tunnelling, which was calculated again with the walls' scattering added to the modes' widths.", "Tunnelling isn't calculated again for the mean values without four-phonon scattering and with one isotope of each element, but is held at 0.13 W/(m K).", "By the fitted force constants, the lowest optical mode at Γ is 19 cm⁻¹, moving the atoms mostly along a, with 48% of its kinetic energy on Hg, 28% on Ag and 24% on Cl (15% on Cl1); and the lowest mode of the waves that double the cell, at q = (0, 0, 1/2), is 14 cm⁻¹, moving the atoms mostly along a, with 48% of its kinetic energy on Hg, 28% on Cl (15% on Cl1 and 12% on Cl2) and 24% on Ag. Under 40 cm⁻¹ the fit can be off by tens of cm⁻¹, and can hide a weak instability. A mode can be low because its atoms are heavy, so these shares needn't show which atom is held most loosely.", "At 300 K its phonons are strongly damped. Heat then also shifts their frequencies, which is left out, and can change the value by a third or more.", "The fitted force constants give no imaginary phonon.", "Its harmonic spectrum, by frozen waves, leaves it unsettled whether any mode is imaginary.", "The remaining notes are on the crystal's structure and ground state.", "A non-collinear magnetic order, of which none was calculated, is likely to be lower."]}, "run_times": {"this_property": ["Drawing of randomly displaced supercells: 1 s on 4 vCPUs (AMD EPYC).", "r²SCAN+rVV10 single point, 122 runs (spin-polarised): from 21 s (36 atoms, 18 k-points) to 4.1 min (60 atoms, 24 k-points) on 16 vCPUs, summing to 2.6 h.", "PBEsol+U single point, 4 runs (12 atoms, spin-polarised): from 12 s (18 k-points, light settings) to 26 s (36 k-points) on 4 vCPUs (Intel Xeon), summing to 67 s.", "PBEsol+U search for the lowest filling of the orbitals, 2 runs (12 atoms, 8 k-points, spin-polarised, light settings): 11 to 41 s each on 4 vCPUs (Intel Xeon).", "PBEsol+U relaxation, 2 runs (12 atoms, spin-polarised): 19 s (294 k-points, 2 steps) and 78 s (140 k-points, 9 steps) on 16 vCPUs.", "PBEsol+U single point with band energies, 3 runs (12 atoms, 294 k-points, spin-polarised): from 21 s (bands at 201 k-points) to 43 s (bands at 45 k-points) on 16 vCPUs, summing to 95 s.", "phono3py and FourPhonon, phonon Boltzmann transport with three-phonon scattering and randomly sampled four-phonon processes, after a fit of force constants to given forces (12 atoms, 765 three-phonon q-points): 4.7 min on 16 vCPUs (AMD EPYC).", "Together these used 43 vCPU-hours."]}}